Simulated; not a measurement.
{"formula": "K3SiTe3", "space_group": "C2/m", "property": "relaxed structure and formation energy", "method": {"name": "r²SCAN+rVV10", "program": "dft", "known_error": "On compounds with a large volume per atom in our tests, it missed measured formation enthalpies by 0.06 eV per atom and volumes by 1.7% on average. Its competing phases and elements may have used one too. Put on one zero, their energies agreed within 0.13 meV per atom in nine of ten, but about one magnetic run in fifty ended in another state."}, "notes": ["A learned potential took the relaxation's first steps, and DFT finished it. No distortion of lower symmetry was looked for, except any that an order of spins or orbitals brings, so the crystal may be unstable against one.", "The values with spin–orbit coupling rest on a further run, with no atom moved. All the others leave it out.", "The hull is built from a list of measured and predicted phases of these elements, in the same method. Most of those were relaxed by a learned potential and then loosely by DFT, which in a few left the potential's cell as it was.", "A label such as K1 counts that element's sites, in the structure's order.", "The formation energy is relative to bcc K, diamond Si and trigonal Te.", "The gap in r²SCAN+rVV10 is typically 20 to 30% too narrow, by our tests."], "caution": "Some of these results are doubtful; see the notes after them.", "values": {"formation_energy_eV_per_atom": -0.975, "energy_above_hull_meV_per_atom": 0, "cohesive_energy_eV_per_atom": 3.13, "band_gap_eV": 2.19, "gap_is_direct": false, "least_direct_gap_eV": 2.45, "density_g_per_cm3": 3.43, "volume_Å3_per_atom": 36.57, "magnetic_order": "none", "formation_energy_with_spin_orbit_eV_per_atom": -0.969, "band_gap_with_spin_orbit_eV": 2.12, "least_direct_gap_with_spin_orbit_eV": 2.34, "dimensions_of_bonding": 3, "is_polar": false, "nearest_neighbours_Å": {"Si–Si": 2.39, "Si–Te": 2.52, "K–Te": 3.44}, "neighbours": {"K1": "6 Te (2 at 3.45, 2 at 3.58 and 2 at 3.79 Å)", "K2": "6 Te (2 at 3.44, 2 at 3.50 and 2 at 3.67 Å)", "K3": "6 Te at 3.52 to 3.68 Å [distorted KTe₆ trigonal prism]", "Si": "1 Si at 2.39 Å and 3 Te (2 at 2.52 and 1 at 2.53 Å) [SiTe₃, with angles of 109 and 110°]", "Te1": "1 Si at 2.53 Å and 6 K (1 at 3.52, 2 at 3.58 and 3 at 3.67 Å)", "Te2": "1 Si at 2.52 Å and 6 K at 3.44 to 3.79 Å"}, "shortest_distances_of_other_pairs_Å": {"K–K": 3.78}, "lowest_mixture_of_other_formulas": [{"formula": "K2SiTe3", "space_group": "Cmce", "share_of_atoms": 0.571, "formation_energy_eV_per_atom": -0.776, "structure_is_by_analogy": true}, {"formula": "K5Te3", "space_group": "I4/m", "share_of_atoms": 0.381, "formation_energy_eV_per_atom": -1.177, "structure_is_from": "the Materials Project"}, {"formula": "Si", "share_of_atoms": 0.048}], "energy_above_that_mixture_meV_per_atom": -83}, "measured": ["Measured at an unlisted temperature: a = 9.652 Å, b = 13.621 Å, c = 8.902 Å and β = 117.34° (Angewandte Chemie (German Edition) 89, 566, 1977; COD 1527296). The relaxed volume is 1.5% smaller. In the measured cell, the relaxed fractional coordinates put every atom within 0.03 Å of its measured place.", "Measured: density 3.37 g/cm³ (monoclinic, calculated from X-ray cell).", "Measured: density 3.36 g/cm³ (monoclinic, directly measured).", "Measured: volume 37.13 Å³/atom (diffraction)."], "structure": {"cell": {"a": 9.602, "b": 13.567, "c": 8.82, "beta": 116.99}, "sites": [["K", "4e", 0.25, 0.25, 0], ["K", "4h", 0, 0.1579, 0.5], ["K", "4i", 0.2923, 0, 0.3249], ["Si", "4i", 0.3921, 0, 0.8605], ["Te", "4i", 0.1361, 0, 0.8783], ["Te", "8j", 0.0977, 0.3483, 0.2983]], "relaxed_in": "r²SCAN+rVV10", "before_relaxation": {"source": "a measured one from the Crystallography Open Database", "space_group": "C2/m", "cell": {"a": 9.652, "b": 13.621, "c": 8.902, "beta": 117.34}, "sites": [["K", "4e", 0.25, 0.25, 0], ["K", "4h", 0, 0.1595, 0.5], ["K", "4i", 0.2896, 0, 0.3225], ["Si", "4i", 0.3923, 0, 0.8605], ["Te", "4i", 0.1384, 0, 0.8775], ["Te", "8j", 0.0976, 0.3497, 0.2965]]}}, "notes_on_the_results": {"notes": ["Another structure of this formula, one built by analogy with a form of K₃GeTe₃, in space group C2/c, is level with the crystal, and has nearly the same volume.", "The relaxed crystal is itself among the listed phases, one from the Materials Project, and the Materials Project or the COD lists a sample in its space group.", "No moments survive from a start with parallel spins.", "The band gap is indirect, from the zone-boundary point k = (0, 1, 0) to a point near k = (0.35, 0, 0.33). The least direct gap lies at a point near k = (0.39, 0, 0.3). Here k is in the reciprocal axes of the conventional cell."]}, "run_times": {"relaxation_and_ground_state": ["r²SCAN+rVV10 single point (14 atoms, 3×3×3 k-mesh, spin-polarised): 9 s on 16 vCPUs (AMD EPYC).", "r²SCAN+rVV10 single point (14 atoms, 16 k-points): 12 s on 4 vCPUs (AMD EPYC).", "r²SCAN+rVV10 relaxation, 2 runs (14 atoms): 13 s (3×3×3 k-mesh, 6 steps) and 13 s (84 k-points, 2 steps) on 16 vCPUs (AMD EPYC).", "r²SCAN+rVV10 single point with band energies, 3 runs (14 atoms, 3×3×3 k-mesh): from 9 s (bands at 27 k-points) to 15 s (bands at 77 k-points) on 16 vCPUs (AMD EPYC), summing to 36 s.", "r²SCAN+rVV10+SOC single point with band energies (14 atoms, 16 k-points, bands at 13 k-points): 24 s on 16 vCPUs (AMD EPYC).", "Together these used 26 vCPU-minutes."]}}